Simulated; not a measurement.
{"formula": "KLi2TlF6", "space_group": "R3", "property": "effective masses", "method": {"name": "r²SCAN without spin–orbit coupling or phonons, as the bare bands' conductivity masses, averaged over each edge's carriers at 300 K", "program": "The DFT code and BoltzTraP2 26.3.1", "known_error": "We have no test on bands as narrow as its holes', whose masses depend strongly on the functional, and whose real carriers often hop as small polarons, while in our tests the electrons' masses of 12 semiconductors were 8% off HSE06's."}, "notes": ["A carrier's mass is the harmonic mean over directions.", "The distance to the next band is the least at one k-point, among the states within 0.1 eV of the edge.", "Coordinates of k are in the reciprocal axes of the conventional cell.", "The remaining notes are on the crystal's structure and ground state.", "The gap of a halide in r²SCAN is typically 25 to 35% too narrow, by our tests."], "structure": {"cell": {"a": 5.519, "c": 14.406}, "sites": [["K", "3a", 0, 0, 0], ["Li", "3a", 0, 0, 0.2409], ["Li", "3a", 0, 0, 0.7369], ["Tl", "3a", 0, 0, 0.5269], ["F", "9b", 0.0106, 0.3735, 0.4759], ["F", "9b", 0.1253, 0.7803, 0.3029]], "relaxed_in": "r²SCAN", "starting_structure": "a calculated one from the Alexandria database"}, "values": {"electron_mass_mₑ": 0.82, "electron_masses_by_direction_mₑ": {"in the ab plane": 0.81, "along c": 0.83}, "electron_density_of_states_mass_mₑ": 0.8, "effective_density_of_conduction_states_at_300_K_per_cm3": 1.8e+19, "conduction_bottom_at": "Γ", "distance_to_the_next_conduction_band_eV": "over 5", "hole_mass_mₑ": 14, "hole_masses_by_direction_mₑ": {"in the ab plane": 14, "along c": 16}, "hole_density_of_states_mass_mₑ": 16, "effective_density_of_valence_states_at_300_K_per_cm3": 1.6e+21, "valence_top_at": "near k = (0, 0, 0.43)", "distance_to_the_next_valence_band_eV": 0.0}, "ground_state": {"method": "r²SCAN", "program": "dft", "energy_above_hull_meV_per_atom": 54, "magnetic_order": "none"}, "notes_on_the_results": {"notes": ["Electrons, whose edge lies at Γ: 0.81 mₑ in the ab plane and 0.83 along c, with a harmonic mean of 0.82. Their density-of-states mass, with all bands and valleys, is 0.80 mₑ. At the edge's own wavevector, the next band lies 7.32 eV higher. Among the states within 0.1 eV of the edge, that vertical distance falls to about 7.02 eV."]}, "run_times": {"this_property": ["r²SCAN single point with band energies, 3 runs (10 atoms, 4×4×4 k-mesh): from 8 s (bands at 1 k-point) to 22 s (bands at 94 k-points) on 4 vCPUs (Intel Xeon), summing to 41 s.", "r²SCAN single point with band energies, 3 runs (10 atoms, 4×4×4 k-mesh): from 12 s (bands at 279 k-points) to 27 s (bands at 320 k-points) on 16 vCPUs (Intel Xeon), summing to 56 s.", "BoltzTraP2, band interpolation and Boltzmann transport (10 atoms, 7 bands, 423 irreducible k-points): 10 s on 4 vCPUs (AMD EPYC).", "Together these used 18 vCPU-minutes."]}}